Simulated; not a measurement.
{"material": "amorphous SiO₂/largely crystalline HfO₂ with an oxide layer of Hg, at 3.6×10¹⁴ cations/cm²", "family": "thinner and thicker dipole layers between amorphous silica and largely crystalline hafnia", "design": {"dopant": "Hg", "codopant": null, "share": 50, "cations": 4}, "added_cations_1e14_per_cm2": {"Hg": 3.63}, "method": "Learned potentials made this structure. NEP89 quenched the two films, and PET-MAD relaxed them, and then, with every mass set to 25 u, melted the middle of the stack at 5000 K, held it at 3200 K for 4.5 ps, cooled it to 1400 K in 9 ps and then to 100 K, and relaxed it. r²SCAN at 500 eV (PAW, Γ point, dipole correction) then relaxed it for up to 12 steps, towards 0.12 eV/Å. Atoms tagged 0 stayed where the potentials put them, and those tagged 2 moved as one body. The undoped stacks' and crystalline oxides' values were calculated beforehand in the DFT code, with the same PAW files. A threshold shift is the vacuum step of a blank, which is the same stack with a layer of HfO₂, less this stack's. The blank's layer has as many cations as this one. What HSE06 adds to the blank is taken from a blank with eight. No cell was tested for whether bonds still join the silica to the hafnia.", "check_against_measurements": "At this dose the method failed its check. With La, Al and Y, mean shifts from the blank were 0.165 V off, where predicting no shift gives 0.166, though the three came out in the measured order. From the stack with no layer, which wasn't the check's zero, they were 0.05 V off. The measured values were interpolated or scaled from other doses, and the other elements and quantities are unchecked at this one. No measured shift was compared for Hg.", "limits": "There is no silicon channel, gate metal or fixed charge, and the layer was put at the interface by hand. The potentials have no explicit long-range electrostatics. PET-MAD's energies favour large dipoles more than r²SCAN's do, so it probably exaggerates differences between layers. The slab's free faces can set its gap. The melt's height is fixed by an assumed volume for each oxide, which the added thickness mostly repeats.", "note": "This is one small glass. Its step scatters from glass to glass by 0.6 to 1.2 V, depending on the layer, so only the mean of many is a prediction. A state's shares are as the DFT code divides it among the atoms, and another division would give other shares.", "zero_of_the_shifts": "The blank only adds HfO₂ to HfO₂, which should shift nothing, yet its vacuum step lies 0.21 ± 0.05 V from that of the stack with no layer, for an unknown cause. So the zero of these shifts is unsure by about that much, and those from the blank were mostly more negative than the measured ones.", "threshold_shift_of_all_cells_V": {"mean": -0.625, "standard_error": 0.087, "cells": 96, "mean_from_the_stack_with_no_layer": -0.365}, "r2SCAN": {"vacuum_step_hafnia_less_silica_eV": -1.748, "slab_gap_eV": 3.684, "highest_filled_state_shares": {"Si": 0.02, "O": 0.9, "Hf": 0.01, "Hg": 0.07}, "lowest_empty_state_shares": {"Si": 0.04, "O": 0.51, "Hf": 0.04, "Hg": 0.41}, "threshold_shift_V": -0.076, "largest_force_left_eV_per_angstrom": 0.528, "dopants": {"Hg": {"effective_coordination_number": 2.03, "oxygen_bond_angstrom": 2.001, "share_of_its_oxygens_on_Si": 1.0, "share_of_its_oxygens_on_Hf": 0.25}}, "Si_O_Si_bridges": 41, "oxygens_on_one_Si": 14, "O_O_bonds": 0}, "structure_from_the_learned_potentials": {"cell_angstrom": [10.5, 10.5, 28.0], "elements": "Si O Si O O O O O O Si O O Si O O O Si O O O Si O O O Si O O O O O Si O Si Si Si Si Si Si O O O O O Si Si O O O Si O O Si O Si Si O O Si O Si O O O O Si O O O O O Si O O Hf O O O O O O O O Hf Hf O Hf O O Hf O O O O O O O O O Hf Hf Hf Hf Hf Hf Hf O Hf O O O O O Hf Hf Hf Hf O O O Hf O O O Hf O O O Hf O O O O O Hf Hf O O O O Hf O Hf O O O Hg O O Hg O Hg Hg", "tags": "00101001100001000111111100000101000011100011011011010110011001000110111021122122111211212121211222121211122111121121221122221122221212211212122111111111", "positions_angstrom": [[4.132, 8.754, 5.999], [2.688, 8.373, 5.298], [6.854, 9.911, 12.023], [7.721, 10.191, 6.361], [7.957, 8.678, 12.196], [3.812, 10.216, 6.607], [1.936, 1.716, 6.118], [4.287, 2.439, 10.357], [3.638, 10.28, 10.6], [5.612, 3.394, 6.711], [0.353, 2.418, 8.208], [10.269, 0.332, 6.714], [8.254, 7.881, 8.535], [9.263, 2.664, 10.432], [8.756, 3.938, 7.97], [3.432, 5.638, 8.418], [9.342, 2.672, 8.801], [1.88, 1.647, 10.927], [1.343, 6.13, 12.779], [6.77, 2.973, 10.553], [4.448, 8.842, 10.598], [5.116, 4.984, 10.565], [8.022, 3.161, 12.781], [1.469, 6.299, 10.111], [0.407, 1.832, 6.669], [3.043, 1.366, 8.387], [9.001, 9.326, 8.518], [4.945, 4.82, 6.288], [0.233, 7.231, 5.619], [0.985, 8.435, 11.303], [9.237, 6.753, 6.058], [3.613, 8.02, 9.492], [8.638, 3.799, 6.343], [2.546, 6.866, 9.043], [3.883, 5.871, 6.863], [1.753, 7.31, 6.145], [0.715, 6.848, 11.467], [8.112, 3.267, 14.419], [6.409, 8.527, 15.408], [9.83, 2.774, 5.842], [2.514, 5.866, 5.967], [5.71, 3.415, 8.316], [10.27, 0.534, 16.655], [0.241, 0.077, 15.163], [7.04, 8.724, 6.141], [4.527, 5.446, 13.149], [5.918, 10.084, 13.345], [8.46, 1.379, 8.323], [5.416, 3.505, 9.918], [7.705, 0.752, 11.662], [4.424, 7.41, 6.887], [8.064, 7.185, 11.513], [5.634, 8.903, 5.337], [5.281, 6.008, 11.833], [7.954, 2.352, 11.406], [9.16, 6.843, 7.68], [8.917, 5.226, 5.63], [3.206, 1.268, 10.037], [7.824, 7.304, 9.933], [3.354, 1.25, 6.819], [6.888, 8.104, 7.663], [9.577, 6.594, 11.651], [7.098, 3.296, 6.046], [4.581, 2.198, 6.307], [8.854, 0.055, 7.473], [9.734, 3.366, 14.67], [5.368, 0.395, 15.993], [1.863, 7.658, 7.764], [6.897, 6.237, 12.08], [4.641, 7.548, 11.635], [5.401, 9.703, 14.886], [8.114, 7.74, 5.395], [9.193, 1.541, 22.648], [6.829, 1.58, 16.961], [5.71, 3.582, 17.341], [6.384, 1.539, 22.698], [9.194, 5.044, 22.646], [8.145, 8.468, 19.058], [1.454, 3.29, 20.887], [3.949, 8.54, 22.649], [5.255, 8.755, 18.351], [0.272, 5.081, 19.034], [1.578, 8.391, 17.039], [10.488, 10.288, 22.275], [7.392, 1.979, 15.08], [4.21, 3.122, 18.542], [3.944, 1.546, 22.644], [5.287, 1.351, 18.48], [7.821, 1.541, 21.175], [7.406, 4.632, 15.008], [3.985, 6.789, 20.689], [2.799, 8.494, 19.02], [9.2, 8.542, 22.649], [2.924, 6.766, 17.001], [8.169, 5.065, 18.963], [3.941, 5.044, 22.65], [6.383, 5.039, 22.7], [3.979, 3.297, 20.689], [7.183, 4.953, 16.947], [5.238, 6.79, 22.275], [6.938, 8.29, 17.279], [2.573, 5.042, 21.173], [9.504, 3.283, 18.635], [9.55, 6.794, 18.56], [4.159, 6.944, 18.568], [6.704, 3.291, 20.886], [10.491, 6.79, 22.271], [0.412, 3.446, 17.114], [7.75, 10.23, 17.218], [8.081, 1.561, 19.038], [0.159, 1.52, 18.845], [9.23, 3.289, 20.692], [1.61, 5.021, 17.546], [1.486, 1.685, 17.29], [7.821, 5.041, 21.175], [3.984, 10.317, 18.54], [9.233, 10.289, 20.691], [1.134, 5.041, 22.696], [5.797, 6.39, 17.594], [9.306, 10.396, 18.532], [1.134, 1.539, 22.702], [6.39, 8.542, 22.701], [6.707, 10.29, 20.883], [5.233, 3.291, 22.273], [1.465, 1.21, 14.939], [2.799, 1.589, 19.03], [6.709, 6.792, 20.888], [5.241, 10.289, 22.273], [1.457, 10.291, 20.887], [3.984, 10.287, 20.692], [0.077, 8.711, 18.352], [9.234, 6.792, 20.689], [3.157, 5.053, 18.996], [2.576, 8.542, 21.175], [2.57, 1.541, 21.176], [2.868, 3.285, 17.072], [0.452, 6.59, 16.996], [1.46, 6.792, 20.881], [5.97, 9.468, 10.709], [10.484, 3.289, 22.275], [8.282, 6.788, 16.979], [7.826, 8.541, 21.176], [1.141, 8.539, 22.698], [8.226, 3.208, 17.144], [9.666, 0.188, 13.967], [4.052, 7.13, 14.176], [3.897, 9.019, 14.878], [2.484, 10.316, 17.199], [1.819, 1.527, 12.927], [0.819, 9.063, 15.33], [10.457, 9.55, 12.54], [0.221, 4.764, 13.708]]}, "structure_after_r2SCAN": {"cell_angstrom": [10.5, 10.5, 28.0], "elements": "Si O Si O O O O O O Si O O Si O O O Si O O O Si O O O Si O O O O O Si O Si Si Si Si Si Si O O O O O Si Si O O O Si O O Si O Si Si O O Si O Si O O O O Si O O O O O Si O O Hf O O O O O O O O Hf Hf O Hf O O Hf O O O O O O O O O Hf Hf Hf Hf Hf Hf Hf O Hf O O O O O Hf Hf Hf Hf O O O Hf O O O Hf O O O Hf O O O O O Hf Hf O O O O Hf O Hf O O O Hg O O Hg O Hg Hg", "tags": "00101001100001000111111100000101000011100011011011010110011001000110111021122122111211212121211222121211122111121121221122221122221212211212122111111111", "positions_angstrom": [[4.132, 8.754, 5.999], [2.688, 8.373, 5.298], [7.031, 9.929, 12.017], [7.721, 10.191, 6.361], [8.11, 8.69, 12.144], [3.812, 10.216, 6.607], [1.936, 1.716, 6.118], [4.37, 2.405, 10.358], [3.663, 10.282, 10.601], [5.612, 3.394, 6.711], [0.353, 2.418, 8.208], [10.269, 0.332, 6.714], [8.254, 7.881, 8.535], [9.34, 2.694, 10.407], [8.756, 3.938, 7.97], [3.432, 5.638, 8.418], [9.342, 2.672, 8.801], [1.93, 1.724, 10.848], [1.512, 6.624, 12.748], [6.828, 2.989, 10.618], [4.492, 8.846, 10.623], [5.184, 4.985, 10.543], [8.289, 3.176, 12.751], [1.481, 6.291, 10.106], [0.407, 1.832, 6.669], [3.043, 1.366, 8.387], [9.001, 9.326, 8.518], [4.945, 4.82, 6.288], [0.233, 7.231, 5.619], [0.808, 8.566, 10.97], [9.237, 6.753, 6.058], [3.622, 8.006, 9.542], [8.638, 3.799, 6.343], [2.546, 6.866, 9.043], [3.883, 5.871, 6.863], [1.753, 7.31, 6.145], [0.74, 7.011, 11.376], [8.878, 3.282, 14.258], [7.473, 8.657, 15.296], [9.83, 2.774, 5.842], [2.514, 5.866, 5.967], [5.71, 3.415, 8.316], [11.491, 0.674, 16.578], [1.354, 0.18, 15.081], [7.04, 8.724, 6.141], [4.741, 5.42, 13.148], [6.277, 10.134, 13.459], [8.46, 1.379, 8.323], [5.484, 3.49, 9.922], [7.868, 0.768, 11.637], [4.424, 7.41, 6.887], [8.176, 7.184, 11.502], [5.634, 8.903, 5.337], [5.399, 6.014, 11.79], [8.073, 2.375, 11.396], [9.16, 6.843, 7.68], [8.917, 5.226, 5.63], [3.252, 1.276, 10.005], [7.852, 7.295, 9.935], [3.354, 1.25, 6.819], [6.888, 8.104, 7.663], [9.666, 6.561, 11.633], [7.098, 3.296, 6.046], [4.581, 2.198, 6.307], [8.854, 0.055, 7.473], [10.524, 3.221, 14.135], [6.286, 0.301, 16.25], [1.863, 7.658, 7.764], [7.002, 6.248, 12.078], [4.739, 7.541, 11.637], [6.249, 9.686, 15.048], [8.114, 7.74, 5.395], [10.621, 1.69, 22.454], [8.17, 1.764, 17.05], [7.08, 3.764, 17.337], [7.812, 1.687, 22.505], [10.622, 5.192, 22.452], [9.533, 8.602, 18.86], [2.882, 3.438, 20.693], [5.377, 8.688, 22.456], [6.646, 8.861, 18.283], [1.636, 5.225, 18.828], [2.978, 8.52, 16.758], [11.916, 10.437, 22.081], [8.225, 2.07, 15.093], [5.511, 3.275, 18.396], [5.372, 1.695, 22.45], [6.657, 1.533, 18.45], [9.249, 1.689, 20.982], [8.491, 4.746, 14.883], [5.413, 6.938, 20.496], [4.186, 8.643, 18.763], [10.628, 8.69, 22.455], [4.267, 6.782, 16.85], [9.547, 5.215, 18.763], [5.369, 5.192, 22.456], [7.811, 5.188, 22.506], [5.407, 3.445, 20.496], [8.508, 5.12, 16.831], [6.666, 6.939, 22.081], [8.25, 8.444, 17.108], [4.0, 5.19, 20.98], [10.878, 3.444, 18.426], [10.936, 6.969, 18.331], [5.514, 7.084, 18.404], [8.132, 3.439, 20.692], [11.919, 6.939, 22.077], [1.707, 3.61, 16.847], [9.032, 10.368, 17.083], [9.46, 1.718, 18.846], [1.525, 1.708, 18.684], [10.658, 3.438, 20.498], [2.956, 5.145, 17.35], [2.786, 1.831, 17.1], [9.249, 5.189, 20.981], [5.354, 10.467, 18.21], [10.661, 10.437, 20.497], [2.562, 5.189, 22.503], [7.144, 6.55, 17.417], [10.668, 10.488, 18.362], [2.562, 1.688, 22.509], [7.818, 8.69, 22.507], [8.135, 10.438, 20.689], [6.661, 3.439, 22.079], [2.521, 1.352, 14.797], [4.172, 1.706, 18.821], [8.137, 6.94, 20.695], [6.669, 10.437, 22.08], [2.885, 10.439, 20.693], [5.412, 10.436, 20.498], [1.454, 8.847, 18.131], [10.662, 6.94, 20.495], [4.507, 5.177, 18.836], [4.004, 8.69, 20.981], [3.998, 1.689, 20.982], [4.188, 3.413, 16.895], [1.804, 6.725, 16.767], [2.888, 6.941, 20.687], [6.001, 9.523, 10.805], [11.912, 3.438, 22.082], [9.618, 6.953, 16.77], [9.253, 8.689, 20.982], [2.568, 8.687, 22.504], [9.56, 3.338, 16.942], [10.598, 0.336, 14.075], [4.825, 7.036, 14.339], [4.837, 8.842, 15.303], [3.668, 10.479, 17.04], [2.27, 1.78, 12.808], [1.971, 9.194, 15.163], [10.791, 9.713, 12.456], [0.764, 4.938, 13.512]]}, "run_times": ["melt and quench of 2 cells with the learned potential PET-MAD, 64 runs (152 atoms): 1,968 to 5,319 s each on 4 vCPUs (AMD EPYC, Intel Xeon).", "r²SCAN relaxation, 122 runs (152 atoms): 125 to 1,780 s each on 16 vCPUs (AMD EPYC, Intel Xeon).", "HSE06 single point, 4 runs (152 atoms): 335 to 426 s each on 16 vCPUs (AMD EPYC)."]}